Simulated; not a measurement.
{"fragment": "HCl", "formula": "HCl", "face": "ZrSi₂(021)", "about": "Part of a network of reactions for the thermal atomic layer deposition of ZrSi2 on itself. The slab was cut from the crystal at rev-vdW-DF2's lattice (a = 3.698, b = 14.789, c = 3.674 Å), and is 8.9 Å thick, with its lowest 56% of atoms held and Si outermost. In rev-vdW-DF2 it had the lowest surface energy, by only 2.8%, of 36 endings of 9 low-index faces that aren't polar, each in its smallest cell, at chemical potentials midway between those of the film's equilibria with its two neighbouring solids. In rev-vdW-DF2's tests of this slab with Cl, CO and an adatom, a finer k-mesh than the energies' moved an energy of adsorption by up to 0.02 eV (1.3%), a wider cell (where the site was the same) by 0.03 eV (2.3%), and more held layers by 0.10 eV (7.1%), where the percentages are of those energies' mean size. By rev-vdW-DF2's static energies this ending would take up more Si even at the film's Si-poor limit, so a lone fragment here binds to a face that would probably be partly covered.", "method": "Plane-wave PAW DFT. rev-vdW-DF2 made the structures and vibrations, from starts that learned potentials proposed, and r²SCAN+rVV10, optB88-vdW and RPBE are single points on those structures. optB88-vdW is close kin to rev-vdW-DF2, so their agreement shows little, and RPBE has no dispersion, so it binds large fragments too weakly. A star marks what is adsorbed. Each fragment is alone in its cell on a clean face, where a film that grows is crowded and rough. Energies are electronic, with no zero-point energy unless they say so. The slab is Zr18Si36, with its lowest 30 atoms held, in a cell of 0.92 nm² by 25 Å, with a dipole correction. Its k-mesh is 2×2 shifted for structures and 3×3 for energies, which are extrapolated from a Gaussian smearing of 0.2 eV. Each energy had a search for lower electronic states. rev-vdW-DF2's also tested for a magnet, and the other methods have spin only where it found one. Free molecules and solids were relaxed in rev-vdW-DF2 too, in cells and meshes of their own, and each method has one cutoff for them and the slab. Atoms count as bonded within 1.22 times the sum of their covalent radii plus 0.1 Å, and hollows of different stacking aren't told apart. Wavenumbers are with the slab held still, so by the reduced mass the stretch of a bond to one of its atoms is too low, by up to about half where that atom is much the lighter.", "search": "The learned potential PET-MAD relaxed 32 starts, which were made by docking it at random sites. It then tried 16 changes to the lowest. Another learned potential relaxed 48 more starts. DFT relaxed 5 of the proposed structures.", "known_errors": ["Against 9 binding energies of H, O and small molecules on Ru, Rh and Ir, derived from measurements, the mean absolute error was 0.33 eV (29% of the mean size) in rev-vdW-DF2, 0.49 (43%) in r²SCAN+rVV10, 0.33 (29%) in optB88-vdW and 0.29 (25%) in RPBE. In rev-vdW-DF2, all of them were too strong. RPBE's error is mostly that of NH₃ and two alkanes, which it binds too weakly or not at all. In rev-vdW-DF2, 7 differences between them of over 0.2 eV (0.61 on average) were 25% off, and 100% had the right sign. So rev-vdW-DF2 missed our pass mark (0.2 eV and 25%, with differences under 50% off and 85% right in sign). Trends between faces are barely tested. No measured case had a halogen, a precursor or a large ligand, or was on Mo or a compound.", "A random 75 early fragments were searched again, about three times as hard and from another seed. In rev-vdW-DF2 that found a state over 0.1 eV lower (3% of a mean formation energy) in 6 of them, by at most 0.8 eV. The larger ones among them had had about 50 to 65 starts on PET-MAD, where later ones have 112."], "first_starts_that_became_something_else_on_PET-MAD": {"Cl* + H*": 20}, "adsorption_energy_eV": {"reaction": "HCl(g) → HCl*", "rev-vdW-DF2": -0.23, "r²SCAN+rVV10": -0.24, "optB88-vdW": -0.25, "RPBE": 0.18, "range": "0.43 eV, 191% of their mean size (0.02 eV without RPBE)", "signs": "differ, but only by RPBE's"}, "desorption": {"about": "Whole, by detailed balance with an ideal gas, assuming that every collision sticks with no barrier, on 15 sites a nm². It may react sooner. The adsorbate's atoms vibrate harmonically on a rigid slab, with imaginary modes and those under 50 cm⁻¹ raised to that, which understates the entropy of what is loosely bound.", "°C": [200, 300, 400], "rev-vdW-DF2_zero_point_change_on_adsorbing_eV": 0.04, "free_energy_of_adsorption_at_10_Pa_eV": {"rev-vdW-DF2": [0.8, 1.0, 1.21], "r²SCAN+rVV10": [0.79, 1.0, 1.2], "optB88-vdW": [0.78, 0.99, 1.19]}, "log10_rate_constant_per_s": {"rev-vdW-DF2": [12.6, 12.9, 13.1], "r²SCAN+rVV10": [12.5, 12.8, 13.0], "optB88-vdW": [12.5, 12.8, 13.0], "range": [0.1, 0.1, 0.1]}, "unbound_at_this_structure_or_too_weakly_bound_for_a_rate_in": ["RPBE"]}, "in_rev-vdW-DF2": {"bonded": "Cl to 1 Zr", "bonds_to_the_slab_Å": {"Cl1–Zr(s)": [2.88]}, "own_bonds_Å": {"Cl1–H2": 1.31}, "bader_charge_e": -0.06, "bader_charges_e": {"Cl1": -0.32, "H2": 0.26}, "work_function_eV": {"clean": 4.95, "with_it": 4.5}, "d_band_centre_of_the_bonded_atoms_when_clean_eV": 1.3, "largest_move_of_a_slab_atom_Å": 0.12, "wavenumbers_cm-1": "54 82 104 267 457 2582", "structure_Å": "Cl1 0.00 0.00 1.87; H2 -0.96 0.64 2.50; Zr(s) -0.46 0.31 -0.95"}, "doubts": ["Some of these results are doubtful; see the notes after them."], "notes_on_the_results": {"doubts": ["In DFT 4 of its 5 starts didn't stay whole, and the lowest of those became Cl* + H*, so this minimum may be a high and short-lived one, whose energy is no guide to how strongly the face binds it."]}, "run_times": ["a search for a fragment's poses with the learned potential PET-MAD (56 atoms): 108 s on 16 vCPUs (Intel Xeon).", "relaxations with a learned potential, and not DFT (56 atoms): 6 s on one shared H100.", "rev-vdW-DF2 relaxation of a slab, 6 runs (54 to 56 atoms): 18 to 238 s each on 16 vCPUs (AMD EPYC, Intel Xeon).", "rev-vdW-DF2 single point on a slab, with a search for lower electronic states, 3 runs (54 to 56 atoms): 11 to 97 s each on 16 vCPUs (AMD EPYC).", "r²SCAN+rVV10 single point on a slab, with a search for lower electronic states, 2 runs (54 to 56 atoms): 44 to 105 s each on 16 vCPUs (AMD EPYC, Intel Xeon).", "optB88-vdW single point on a slab, with a search for lower electronic states, 2 runs (54 to 56 atoms): 24 to 50 s each on 16 vCPUs (AMD EPYC, Intel Xeon).", "RPBE single point on a slab, with a search for lower electronic states, 2 runs (54 to 56 atoms): 16 to 18 s each on 16 vCPUs (AMD EPYC).", "rev-vdW-DF2 force constants of an adsorbate by finite differences in the DFT code (56 atoms): 82 s on 16 vCPUs (AMD EPYC)."]}